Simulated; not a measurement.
{"formula": "RbCaSb", "space_group": "P4/nmm", "property": "lattice thermal conductivity", "of": {"temperature_K": 300}, "method": {"name": "the phonons' Boltzmann equation with three-phonon, four-phonon and isotope scattering, and wave-like tunnelling between branches, on forces from r²SCAN+rVV10", "program": "The DFT code, phono3py 4.13 and FourPhonon 1.3, with our own scripts for the force constants", "known_error": "In our test of r²SCAN near 300 K on 44 crystals that are bonded in three dimensions, it lay typically 13% above single crystals' measured values and 50% above polycrystals', and one in ten was off by a factor of 2."}, "notes": ["The crystal is taken as perfectly ordered, and any mixing of its elements on one kind of site, as in a solid solution, would usually lower the conductivity, and greatly if their masses differ widely.", "The conductivity is a mean over directions, for the perfect lattice as it is at 0 K, whether or not that survives to this temperature.", "The force constants were fitted to the forces in 108 randomly displaced supercells, with Born charges found by perturbation theory with r²SCAN.", "The strongest bonds set the cubic forces' share, which says little of a loosely held atom.", "The carriers' medians are weighted by the heat that each mode carries, and that of the free path needn't be the product of the other two. These medians follow whichever modes still carry the heat, so more scattering can raise them.", "Branches are counted from the lowest at each wavevector.", "The phonons' mesh has 2,025 wavevectors, and a listed mode's share of the heat is that of all its equivalent wavevectors together. The modes nearest Γ also stand for the longer waves that the mesh misses, so their shares, and those of the lowest frequencies, depend on the mesh. The four-phonon rates are sampled at random, so the lifetime and share of a mode that is scattered mostly that way can be far off.", "Tunnelling between branches is in the conductivity, and is left out of the shares of the heat and of the medians.", "The grains' walls are taken to scatter every phonon. The values by axis within one grain have the bulk crystal's tunnelling.", "Wavevectors q are in the reciprocal axes of the conventional cell.", "The values leave out spin–orbit coupling.", "The remaining notes are on the crystal's structure and ground state.", "The gap in r²SCAN+rVV10 is typically 20 to 30% too narrow, by our tests."], "caution": "Some of these results are doubtful; see the notes after them.", "values": {"conductivity_W_per_m_K": 1.7, "conductivity_by_axis_W_per_m_K": {"a": 2.0, "b": 2.0, "c": 1.1}, "isotopically_pure_conductivity_W_per_m_K": 1.7, "conductivity_in_100_nm_grains_W_per_m_K": 1.3, "conductivity_by_axis_within_one_100_nm_grain_W_per_m_K": {"a": 1.5, "b": 1.5, "c": 0.81}, "frequency_below_which_heat_is_carried_in_100_nm_grains_cm-1": {"50%": 53, "90%": 182}, "percent_of_heat_by_the_lowest_three_branches_in_100_nm_grains": 47, "lattice_thermal_diffusivity_mm2_per_s": 1.7, "isochoric_heat_capacity_MJ_per_m3_K": 1.0, "heat_carriers": {"median_free_path_nm": 17, "median_speed_km_per_s": 1.7, "median_lifetime_ps": 9.3, "percent_of_heat_capacity_that_carries_half_the_heat": 2.5}, "frequency_below_which_heat_is_carried_cm-1": {"50%": 36, "90%": 177}, "percent_of_heat_by_frequency_cm-1": {"0 to 20": 25, "20 to 40": 28, "40 to 60": 12, "60 to 80": 11, "80 to 100": 3, "100 to 120": 1, "120 to 140": 0, "140 to 160": 3, "160 to 180": 7, "180 to 200": 4, "over 200": 5}, "percent_of_heat_by_branch": {"1": 20, "2": 21, "3": 17, "4": 2, "5": 3, "6": 3, "7 to 18": 33}, "modes_that_carry_the_most_heat": [{"branch": 3, "at": "q = (1/15, 0, 0)", "equivalent_wavevectors": 4, "frequency_cm-1": 14, "speed_km_per_s": 3.4, "lifetime_ps": 70, "percent_of_heat": 3.0}, {"branch": 2, "at": "q = (1/15, 0, 1/9)", "equivalent_wavevectors": 8, "frequency_cm-1": 11, "speed_km_per_s": 1.8, "lifetime_ps": 130, "percent_of_heat": 2.8}, {"branch": 2, "at": "q = (1/15, 1/15, 0)", "equivalent_wavevectors": 4, "frequency_cm-1": 13, "speed_km_per_s": 2.2, "lifetime_ps": 120, "percent_of_heat": 2.0}, {"branch": 2, "at": "q = (1/15, 1/15, 1/9)", "equivalent_wavevectors": 8, "frequency_cm-1": 15, "speed_km_per_s": 2.1, "lifetime_ps": 70, "percent_of_heat": 1.9}, {"branch": 3, "at": "q = (1/15, 0, 1/9)", "equivalent_wavevectors": 8, "frequency_cm-1": 18, "speed_km_per_s": 3.0, "lifetime_ps": 28, "percent_of_heat": 1.7}, {"branch": 2, "at": "q = (1/15, 0, 0)", "equivalent_wavevectors": 4, "frequency_cm-1": 9, "speed_km_per_s": 2.1, "lifetime_ps": 80, "percent_of_heat": 1.4}, {"branch": 1, "at": "q = (1/15, 0, 0)", "equivalent_wavevectors": 4, "frequency_cm-1": 6, "speed_km_per_s": 1.5, "lifetime_ps": 160, "percent_of_heat": 1.3}, {"branch": 3, "at": "q = (0, 0, 1/9)", "equivalent_wavevectors": 2, "frequency_cm-1": 13, "speed_km_per_s": 3.0, "lifetime_ps": 69, "percent_of_heat": 1.3}], "heat_capacity_weighted_anharmonic_linewidth_percent_of_frequency": 2.6, "cubic_forces_at_classical_thermal_displacements_percent_of_harmonic": 20, "four_phonon_percent_of_heat_carrying_phonons_scattering": 16, "tunnelling_percent_of_conductivity": 3}, "structure": {"origin_choice": 2, "cell": {"a": 5.354, "c": 8.433}, "sites": [["Rb", "2c", 0.25, 0.25, 0.365], ["Ca", "2a", 0.75, 0.25, 0], ["Sb", "2c", 0.25, 0.25, 0.803]], "relaxed_in": "r²SCAN+rVV10", "starting_structure": "a calculated one from the Materials Project"}, "ground_state": {"method": "r²SCAN+rVV10", "program": "dft", "energy_above_hull_meV_per_atom": 0, "magnetic_order": "none"}, "notes_on_the_results": {"notes": ["The conductivity would be 23% higher without four-phonon scattering, and 2% lower in the relaxation-time approximation.", "Our own correction for the longest sound waves, which phono3py's mesh samples poorly, gives 8% of the conductivity.", "Tunnelling isn't calculated again for the mean values without four-phonon scattering, with one isotope of each element and in grains, but is held at 0.06 W/(m K).", "By the fitted force constants, the lowest optical mode at Γ is 50 cm⁻¹, moving the atoms mostly perpendicular to c, with 65% of its kinetic energy on Rb and 27% on Sb; and the lowest mode of the waves that double the cell, at Z, is 20 cm⁻¹, moving the atoms mostly perpendicular to c, with 63% of its kinetic energy on Sb, 20% on Ca and 17% on Rb. Under 40 cm⁻¹ the fit can be off by tens of cm⁻¹, and can hide a weak instability.", "A separate calculation of its harmonic spectrum, by frozen waves, found no imaginary mode at its own wavevectors."]}, "run_times": {"this_property": ["Drawing of randomly displaced supercells: 1 s on 4 vCPUs (AMD EPYC).", "r²SCAN+rVV10 single point, 80 runs: from 7 s (24 atoms, 2×2×2 k-mesh) to 19 s (30 atoms, 12 k-points) on 16 vCPUs (AMD EPYC), summing to 16 min.", "r²SCAN+rVV10 single point, 32 runs: from 12 s (18 atoms, 6 k-points) to 29 s (24 atoms, 6 k-points) on 4 vCPUs (AMD EPYC), summing to 11 min.", "r²SCAN DFPT permittivity and Born charges with their ground state (6 atoms, 64 k-points, further k-points of its own for the field's response): 26 s on 4 vCPUs (AMD EPYC).", "phono3py and FourPhonon, phonon Boltzmann transport with three-phonon scattering and randomly sampled four-phonon processes, after a fit of force constants to given forces (6 atoms, 2,025 three-phonon q-points): 3.1 min on 16 vCPUs (AMD EPYC).", "Together these used 5.8 vCPU-hours."]}}